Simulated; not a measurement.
{"material": "A free film of polar orthorhombic (Pca2₁) Hf0.5Zr0.5O2 with (101) faces, 8 layers of cations thick, at its crystal's own lattice, with 3 × (O added as a peroxide) on each face of the cell", "series": ["A free film of polar orthorhombic (Pca2₁) Hf0.5Zr0.5O2 with (101) faces, 8 layers of cations thick, at its crystal's own lattice, with both faces ended alike. What changes is the ending.", "A free film of a compound in the phase polar orthorhombic (Pca2₁) with (101) faces, 8 layers of cations thick, at its crystal's own lattice, with 3 × (O added as a peroxide) on each face of the cell. What changes is the compound.", "A free film of Hf0.5Zr0.5O2 with faces that come from the fluorite cube's {110}, 8 layers of cations thick, at its crystal's own lattice, with 3 × (O added as a peroxide) on each face of the cell. What changes is the phase and its face.", "A free film of polar orthorhombic (Pca2₁) Hf0.5Zr0.5O2 with (101) faces, 8 layers of cations thick, at its crystal's own lattice, with n × (O added as a peroxide) on each face of the cell. What changes is the number n."], "method": "Plane-wave PAW DFT in VASP 6.6.1, with static nuclei and a 600 eV cutoff, on a neutral periodic film of Zr8Hf8O38 with 14 Å of vacuum and a dipole correction. It was cut from the crystal's r²SCAN+rVV10 structure (indexed on a cell of 5.248, 5.039 and 5.061 Å at 90.0°, 90.2° and 90.0°), with a face of 5.039 × 7.304 Å at 90.0°. Hf and Zr fill alternate planes, which cross the film. Energies are on a 2×1 k-mesh that is shifted off Γ. Levels are on a 2×2 one with Γ, which can miss a band's edge, and so are HSE06's energies, as differences from r²SCAN+rVV10's. One-shot HSE06 is HSE06's energy and levels on r²SCAN+rVV10's orbitals, without self-consistency. There is no vibrational energy, substrate or electrode. The learned potential PET-MAD, with an electrostatic term of ours, relaxed 950 arrangements of a face on 1 cut of the crystal, with the inside held, and then 45 whole films. It also relaxed 2 starts made from the forms that like films take at another thickness or strain, in a smaller cell or in a like compound, or from its own with Hf and Zr exchanged. This film comes from such a start. With steps from PET-MAD, r²SCAN+rVV10 relaxed 7 structures, and this is the lowest that keeps the phase. The others ended +0.00, +0.24, +0.24, +0.29, +0.30 and +0.31 eV from it. No larger cell was searched, and no other phase unless this film or a like one fell into it. Every atom was free, with no symmetry. The other functionals' values are single points on that structure and on its crystal's. By our own marks, a film keeps its phase if at most a twentieth of its middle layers' bonds break, as few are new, and as vectors they lie within 0.35 Å of the crystal's on average. A bond that moves by over 1.2 Å counts as broken.", "known_errors": ["We have no measured energy for this sort of ending.", "The crystals' ionisation energies in HSE06, one-shot or self-consistent, against 9 from photoemission on oxides and GaN: 7% off on average (our mark is 10%), and 3 are too large in size; the changes between them are 71% off (mark 50%), and 24 of 27 go the right way. This missed our marks.", "A search with twice the effort, from another seed, found a lower form, by over 0.02 J/m², in 3 of 34 films with an ending or moved ions that keep their phase. The largest gain was 0.09 J/m², or 8% of their mean surface energy.", "The records give the forms so found, but a film with no such start may have missed as much.", "In PBEsol, Quantum ESPRESSO's energies for each area differ from VASP's by 1.1% on average, in 82 of our bare films.", "On average over the 306 of our bare Hf0.5Zr0.5O2 films that had both, one-shot HSE06 differs from self-consistent HSE06 by 0.2% in the energy for each area, +0.05 eV (+0.6%) in the ionisation energy and +0.13 eV (+2.4%) in the gap."], "doubts": ["Some of these results are doubtful; see the notes after them."], "thickness_at_the_crystal's_density_nm": 1.45, "r²SCAN+rVV10_phase": "Of the 81 bonds that its middle has as cut, it has broken 4, and it has made 1 new. As vectors they lie 0.29 Å from the crystal's. The coordination there is 6.3. So it keeps its phase.", "energies": {"about": "The film's energy over that of its crystal and the gases, for the area of its two faces, so it's their mean. The cell takes up 3 O2, as free molecules at 0 K.", "excess_energy_J_per_m2": {"r²SCAN+rVV10": 2.458, "r²SCAN": 2.326, "PBEsol": 2.051, "LDA": 1.939, "one-shot HSE06": 2.374, "spread_as_percent_of_the_main_value": 21}, "the_compound's_usual_phase": "monoclinic (P2₁/c)", "the_film's_energy_over_that_phase's_crystal_and_the_gases_meV_per_cation": {"r²SCAN+rVV10": 744.4, "r²SCAN": 722.6, "PBEsol": 644.2, "LDA": 600.1, "one-shot HSE06": 747.7}, "its_own_crystal's_part_of_that_meV_per_cation": {"r²SCAN+rVV10": 38.7, "r²SCAN": 54.6, "PBEsol": 55.2, "LDA": 43.3, "one-shot HSE06": 66.1}, "coverage": "8.15 × (O added as a peroxide) per nm²", "energy_of_the_change_from_the_bare_film_eV": {"for": "each (O added as a peroxide)", "r²SCAN+rVV10": 0.192, "r²SCAN": 0.287, "PBEsol": 0.168, "LDA": -0.089, "one-shot HSE06": 0.437, "methods_agree_on_the_sign": "no"}}, "r²SCAN+rVV10_stress": {"about": "The film's stress beyond its crystal's, as the mean of its two faces. It's positive where a face would shrink, and x is along the cell's first axis.", "excess_stress_N_per_m": {"xx": -1.81, "yy": 3.87, "xy": 0.62}}, "r²SCAN+rVV10_polarisation": {"the_crystal's_bound_charge_by_formal_charges": "0.87 e on each face of the cell (38 μC/cm²), positive on the bottom", "cations'_mean_shift_against_the_anions_along_x_y_and_the_normal_A": {"in_the_crystal": [0.0, -0.211, -0.197], "in_the_film's_middle": [0.026, -0.178, -0.046]}, "about_that_shift": "The film's is the crystal's, plus the mean change in each middle cation's offset from the centre of the 8 anions that are its nearest in the unstrained crystal.", "that_shift_in_the_middle_along_the_crystal's_as_percent_of_it": 56}, "levels_eV": {"the_top's_vacuum_over_the_bottom's": {"r²SCAN+rVV10": 1.91, "r²SCAN": 1.91, "PBEsol": 1.77, "LDA": 1.77}, "about_the_edges": "Against the vacuum beside each face. The film's own edges are its last filled and first empty levels, wherever in the film they lie. The crystal's edges are those of the bulk, placed by the mean potential at the middle layers' cations, so they leave out surface states and confinement.", "the_film's_own_edges": {"r²SCAN+rVV10": {"top": {"ionisation_energy": 7.37, "electron_affinity": 5.43}, "bottom": {"ionisation_energy": 5.46, "electron_affinity": 3.52}, "gap": 1.94}, "one-shot HSE06": {"top": {"ionisation_energy": 8.26, "electron_affinity": 4.89}, "bottom": {"ionisation_energy": 6.35, "electron_affinity": 2.98}, "gap": 3.37}}, "the_crystal's_edges": {"r²SCAN+rVV10": {"top": {"ionisation_energy": 9.1, "electron_affinity": 4.6}, "bottom": {"ionisation_energy": 7.19, "electron_affinity": 2.69}, "gap": 4.5}, "one-shot HSE06": {"top": {"ionisation_energy": 9.85, "electron_affinity": 4.13}, "bottom": {"ionisation_energy": 7.94, "electron_affinity": 2.22}, "gap": 5.72}}, "change_in_the_crystal's_ionisation_energy_from_the_bare_film_as_the_faces'_mean": {"r²SCAN+rVV10": 1.49, "one-shot HSE06": 1.48, "methods_agree_on_the_sign": "yes"}, "a_triplet's_energy_over_this_state_in_r²SCAN+rVV10": "about 3.3. "}, "r²SCAN+rVV10_structure": {"about": "Coordinations are Hoppe's effective ones, with their weighted bond lengths. An anion's charge is Bader's, with its hydrogens'. A face's anions are those down to 1.2 Å under its outer layer of cations.", "space_group_within_0.05_A": "P1", "its_cut_leaves_two_like_faces": false, "the_crystal": {"coordination": 6.8, "bond_A": 2.139, "bader_charge_e": 2.67, "anions": ["4 O on 3 cations at 2.11 Å, -1.33 e", "4 O on 4 cations at 2.18 Å, -1.34 e"]}, "layers_of_cations_from_the_top": {"coordination": [6.9, 6.5, 6.6, 6.3, 6.1, 6.4, 7.1, 6.5], "bond_A": [2.146, 2.12, 2.142, 2.121, 2.112, 2.125, 2.143, 2.14], "bader_charge_e": [2.63, 2.65, 2.69, 2.67, 2.67, 2.66, 2.64, 2.63]}, "spacings_between_them_A": [1.771, 1.829, 1.919, 1.801, 1.896, 2.066, 1.681], "their_changes_from_the_crystal's_percent": [-2.6, 0.6, 5.6, -0.9, 4.3, 13.6, -7.6], "each_face's_anions_and_any_foreign_ones_inside": {"top": ["1 O on 3 cations at 2.07 Å, -1.28 e", "1 O of a peroxide on 1 cation at 2.01 Å, -0.56 e", "4 O of a peroxide on 2 cations at 2.20 Å, -0.65 e", "1 O of a peroxide on 3 cations at 2.17 Å, -0.79 e"], "bottom": ["2 O on 3 cations at 2.08 Å, -1.28 e", "4 O of a peroxide on 2 cations at 2.23 Å, -0.68 e"]}, "cell_A": [[5.039, 0.0, 0.0], [0.0, 7.304, 0.0], [0.0, 0.0, 30.3]], "fractional_positions": {"O": "0.7629 0.8964 0.7691; 0.8421 0.4723 0.7415; 0.9258 0.9970 0.7363; 0.3514 0.3828 0.7227; 0.3472 0.5848 0.7224; 0.4716 0.0003 0.7000; 0.8517 0.4997 0.6929; 0.0068 0.1958 0.6636; 0.9514 0.8114 0.6519; 0.4623 0.7139 0.6465; 0.5049 0.2698 0.6443; 0.9743 0.4817 0.6096; 0.5542 0.9801 0.5906; 0.0698 0.0819 0.5827; 0.5182 0.5081 0.5782; 0.0782 0.7398 0.5514; 0.4913 0.2318 0.5290; 0.9626 0.3501 0.5245; 0.5472 0.7698 0.5209; 0.9588 0.9996 0.4905; 0.5548 0.4891 0.4649; 0.0864 0.6206 0.4635; 0.4822 0.0331 0.4591; 0.0716 0.2707 0.4287; 0.9331 0.8991 0.4072; 0.4733 0.7615 0.4044; 0.5289 0.2842 0.3883; 0.9587 0.5845 0.3773; 0.0490 0.4475 0.3454; 0.9741 0.0813 0.3390; 0.4659 0.0081 0.3358; 0.5367 0.5735 0.3277; 0.0109 0.7681 0.3034; 0.3650 0.2838 0.2820; 0.8842 0.3941 0.2638; 0.4655 0.8090 0.2604; 0.8803 0.1943 0.2585; 0.2304 0.8087 0.2309", "Zr": "0.7087 0.7661 0.7113; 0.2652 0.9904 0.6428; 0.7523 0.2587 0.5879; 0.2841 0.5177 0.5243; 0.7510 0.7738 0.4628; 0.2695 0.0502 0.4010; 0.6922 0.2862 0.3234; 0.2477 0.5661 0.2808", "Hf": "0.7162 0.2253 0.7081; 0.2402 0.4784 0.6597; 0.7535 0.7250 0.5939; 0.2826 0.9850 0.5309; 0.7629 0.2397 0.4735; 0.2955 0.5019 0.4101; 0.7477 0.8150 0.3513; 0.1945 0.0203 0.2830"}}, "notes_on_the_results": {"doubts": ["By formal charges, the crystal's polarisation and any moved ions leave over 11 μC/cm² on each face. So its energy and stress include those of the field and the changed polarisation throughout it, and aren't its faces' own.", "The bare film that its change counts from is only metastable, 0.21 J/m² over one that has left the phase, in r²SCAN+rVV10."]}, "run_times": ["a crystal's r²SCAN+rVV10 relaxation in VASP, with steps from PET-MAD, 5 runs (12 to 24 atoms): 246 to 776 s each on 16 vCPUs (AMD EPYC, Intel Xeon).", "a search of the faces with the learned potential PET-MAD, 5 runs (48 to 54 atoms): 270 to 512 s each on 16 vCPUs (AMD EPYC, Intel Xeon).", "a film's r²SCAN+rVV10 relaxation in VASP, with steps from PET-MAD, 12 runs (48 to 54 atoms): 386 to 1,725 s each on 16 vCPUs (AMD EPYC, Intel Xeon).", "relaxations with the learned potential PET-MAD, 6 runs (48 to 54 atoms): 37 to 87 s each on 8 vCPUs (AMD EPYC, Intel Xeon).", "a film's single points in VASP, in r²SCAN+rVV10, r²SCAN, PBEsol and the LDA, with Bader's charges by critic2, 2 runs (48 to 54 atoms): 1,227 to 1,259 s each on 16 vCPUs (AMD EPYC, Intel Xeon).", "a film's r²SCAN+rVV10 single point in VASP, as a triplet (54 atoms): 2,760 s on 16 vCPUs (AMD EPYC).", "a film's one-shot HSE06 single point in VASP, after one in r²SCAN+rVV10, 2 runs (48 to 54 atoms): 612 to 1,037 s each on 16 vCPUs (AMD EPYC).", "a crystal's single points in VASP, in r²SCAN+rVV10, r²SCAN, PBEsol and the LDA, with Bader's charges by critic2 (12 atoms): 143 s on 8 vCPUs (Intel Xeon).", "a crystal's one-shot HSE06 single point in VASP, after one in r²SCAN+rVV10, 3 runs (12 atoms): 174 to 288 s each on 8 vCPUs (AMD EPYC).", "a crystal's single points in VASP, in r²SCAN+rVV10, r²SCAN, PBEsol and the LDA, with Bader's charges by critic2, 2 runs (12 atoms): 169 to 322 s each on 16 vCPUs (AMD EPYC).", "a film's HSE06 single point in VASP, after one in r²SCAN+rVV10 (48 atoms): 5,408 s on 32 vCPUs (Intel Xeon).", "a crystal's HSE06 single point in VASP, after one in r²SCAN+rVV10 (12 atoms): 976 s on 32 vCPUs (AMD EPYC).", "a molecule's r²SCAN+rVV10 relaxation in VASP, with steps from PET-MAD, and its single points in the other functionals (2 atoms): 832 s on 16 vCPUs (AMD EPYC)."]}